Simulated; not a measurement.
{"formula": "Na2Sc2TeS6", "space_group": "C2/m", "property": "spin–orbit splittings at the band edges", "method": {"name": "r²SCAN with spin–orbit coupling", "program": "dft", "known_error": "In our tests on 11 semiconductors with no atom heavier than tellurium, r²SCAN's split-off energies were typically 5% under the measured ones (in Carrier and Wei, arXiv:cond-mat/0403409), while its gaps are usually too narrow, and its spin splittings have had only one test against measurement (Sakano et al., arXiv:1205.3005)."}, "notes": ["The bands, and so the gap, were made self-consistent with spin–orbit coupling, with no atom moved.", "The crystal has an inversion, which with time reversal keeps every level twofold, so no band's spins are split.", "Coordinates of k are in the reciprocal axes of the conventional cell.", "The remaining notes are on the crystal's structure and ground state.", "The gap in r²SCAN is typically 20 to 30% too narrow, by our tests.", "With spin–orbit coupling a gap in r²SCAN is usually too narrow, so it needn't be nearer the real one than the gap without."], "structure": {"cell": {"a": 6.542, "b": 11.354, "c": 7.017, "beta": 107.53}, "sites": [["Na", "4g", 0, 0.1636, 0], ["Sc", "4h", 0, 0.3334, 0.5], ["Te", "2c", 0, 0, 0.5], ["S", "4i", 0.268, 0, 0.2832], ["S", "8j", 0.2373, 0.17, 0.7147]], "relaxed_in": "r²SCAN", "starting_structure": "a calculated one from the Alexandria database"}, "values": {"r²SCAN_gap_without_the_coupling_eV": 2.3, "r²SCAN_gap_with_the_coupling_eV": 2.2, "valence_top_at": "near k = (0.12, 0.35, 0.14)", "conduction_bottom_at": "near k = (0, 0.5, 0)", "valence_spin_splitting_meV": 0, "valence_spin_splitting_coefficient_α_eV_Å": 0, "conduction_spin_splitting_meV": 0, "conduction_spin_splitting_coefficient_α_eV_Å": 0}, "ground_state": {"method": "r²SCAN", "program": "dft", "energy_above_hull_meV_per_atom": 34, "magnetic_order": "none"}, "notes_on_the_results": {"notes": ["Without the coupling, neither edge is a threefold level that lies clear of the other bands, so no split-off energy is given."]}, "run_times": {"this_property": ["r²SCAN+SOC single point with band energies (11 atoms, 36 k-points, with a search for the band edges over many further k-points): 20 s on 16 vCPUs (Intel Xeon)."]}}